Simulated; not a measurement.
{"formula": "In2Ga5Sn2", "space_group": "C2/m", "property": "electric field gradients and quadrupole couplings", "method": {"name": "r²SCAN", "program": "dft", "known_error": "In our tests on 74 crystals, 83 quadrupole couplings of various elements lay typically 10% from the measured ones, and within 25% four times in five, though small ones can be far off."}, "notes": ["The gradients are for atoms at rest. Vzz is the tensor's principal value of largest size. A coupling is the size of eQVzz/h, for the isotope's tabulated quadrupole moment Q (Stone, IAEA, INDC(NDS)-0833, 2021). A site's number counts its element's sites in the structure's order.", "Spin–orbit coupling is left out, which can move the gradients at and beside In and Sn. In our tests it moved some heavy elements' by next to nothing, and Bi's in Bi₂Se₃ by over half.", "The remaining notes are on the crystal's structure and ground state.", "r²SCAN puts grey tin, the reference for Sn, about 0.1 eV per atom too far below white tin, the metal (against the real difference in Mehl et al., arXiv:2010.07168). So a metal's formation energy can be about 0.1 eV too high for each Sn atom, as our fit to measured intermetallics also finds, with a wide scatter. That changes its energy above the hull only where elemental Sn is a competing phase."], "caution": "Some of these results are doubtful; see the notes after them.", "structure": {"cell": {"a": 15.873, "b": 6.663, "c": 9.415, "beta": 126.43}, "sites": [["In", "4i", 0.1465, 0, 0.6183], ["In", "4i", 0.3899, 0, 0.9592], ["Ga", "4e", 0.25, 0.25, 0], ["Ga", "8j", 0.0414, 0.1993, 0.7576], ["Ga", "8j", 0.1509, 0.3009, 0.3644], ["Sn", "2a", 0, 0, 0], ["Sn", "2d", 0, 0.5, 0.5], ["Sn", "4i", 0.2482, 0, 0.271]], "relaxed_in": "r²SCAN", "starting_structure": "a calculated one from the Alexandria database"}, "values": {"sites": {"In1": {"Vzz_1e21_V_per_m2": -4.2, "asymmetry": 0.85, "isotope": "115In", "quadrupole_coupling_size_MHz": 78.4, "highest_NQR_line_MHz": 12.3}, "In2": {"Vzz_1e21_V_per_m2": -4.35, "asymmetry": 0.97, "isotope": "115In", "quadrupole_coupling_size_MHz": 81.2, "highest_NQR_line_MHz": 12.4}, "Ga1": {"Vzz_1e21_V_per_m2": -5.67, "asymmetry": 0.58, "Vzz_axis": "towards a neighbouring Ga", "isotope": "69Ga", "quadrupole_coupling_size_MHz": 23.4, "highest_NQR_line_MHz": 12.4}, "Ga2": {"Vzz_1e21_V_per_m2": 3.17, "asymmetry": 0.96, "Vzz_axis": "at 88° to its shortest bond (to Ga)", "isotope": "69Ga", "quadrupole_coupling_size_MHz": 13.1, "highest_NQR_line_MHz": 7.5}, "Ga3": {"Vzz_1e21_V_per_m2": 3.57, "asymmetry": 0.21, "Vzz_axis": "at 80° to its shortest bond (to Ga)", "isotope": "69Ga", "quadrupole_coupling_size_MHz": 14.8, "highest_NQR_line_MHz": 7.43}, "Sn1": {"Vzz_1e21_V_per_m2": -8.33, "asymmetry": 0.38}, "Sn2": {"Vzz_1e21_V_per_m2": 11.8, "asymmetry": 0.04}, "Sn3": {"Vzz_1e21_V_per_m2": 3.79, "asymmetry": 0.92}}}, "ground_state": {"method": "r²SCAN", "program": "dft", "energy_above_hull_meV_per_atom": 108, "magnetic_order": "none"}, "notes_on_the_results": {"notes": ["At Ga2, a coarser mesh of k-points changes the gradient by 6%.", "By Löwdin's projections, Ga1's p orbital along the axis of Vzz holds 0.67 electrons, and the two across it 0.59 each on average; Ga2's p orbital along the axis of Vzz holds 0.65 electrons, and the two across it 0.69 each on average; Ga3's p orbital along the axis of Vzz holds 0.62 electrons, and the two across it 0.65 each on average. These counts move charge from anions to cations, so they compare only between sites with like neighbours, and to about 0.03 electron. In our tests an imbalance of under 0.2 electron followed the gradient poorly.", "At In1, In2, Sn1, Sn2 and Sn3, a coarser mesh of k-points may change the gradient by up to a quarter, or by 0.04 × 10²¹ V/m² where it is small.", "Where the asymmetry is near 1, Vzz's sign and axis say little."]}, "run_times": {"this_property": ["r²SCAN single point with electric field gradients, 2 runs (18 atoms): 11 s (256 k-points) and 80 s (480 k-points) on 16 vCPUs.", "r²SCAN single point (18 atoms, 256 k-points): 20 s on 16 vCPUs (AMD EPYC).", "Together these used 30 vCPU-minutes."]}}